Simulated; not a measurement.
{"formula": "Sr(NO3)2", "space_group": "Pa-3", "property": "the electronic and static permittivities, Born charges and optical vibrations at Γ", "method": {"name": "the dielectric response, starting from the crystal as relaxed in r²SCAN+D4", "program": "our DFT code", "run_in": "r²SCAN+D4", "as_run": ["Our DFT code calculated the response to a field by perturbation theory in r²SCAN, and the vibrations at Γ from displacements in r²SCAN+D4, for the relaxed crystal."], "by_quantity": ["birefringence: r²SCAN, of the electrons alone, at long wavelengths; in size", "electronic permittivity: r²SCAN", "refractive index: r²SCAN, of the electrons alone, at long wavelengths"], "in_general": "Perturbation theory gives the electronic permittivity and, except in most magnets, the Born charges. Where it can't take the ground state's functional, another stands in. Harmonic vibrations give the ions' part. Against measurements, r²SCAN's electronic permittivity was typically 5% off (HSE06's 2%), at worst 31% high or 66% low, and the top frequency 3%. Across 120 crystals, r²SCAN's static permittivity was typically 4% off below 20, and 21% above. Our DFT code gives the electrons' response and force constants. A repeat uses VASP. Our own scripts take slopes where runs give only forces or Berry phases, impose symmetry and sum rules, find the modes, and apply Gonze and Lee's formulas."}, "notes": ["Our DFT code calculated the response to a field by perturbation theory in r²SCAN, and the vibrations at Γ from displacements in r²SCAN+D4, for the relaxed crystal."], "structure": {"cell": {"a": 7.732}, "sites": [["Sr", "4a", 0, 0, 0], ["N", "8c", 0.3421, 0.3421, 0.3421], ["O", "24d", 0.0259, 0.7289, 0.781]], "relaxed_in": "r²SCAN+D4", "starting_structure": "a measured one from the Crystallography Open Database"}, "values": {"electronic_permittivity": "2.49 (in r²SCAN)", "static_permittivity": 5.5, "refractive_index": "1.579 (in r²SCAN)", "birefringence": "0 (in r²SCAN)", "lowest_optical_vibration_at_Γ_in_cm⁻¹": 64, "highest_vibration_at_Γ_without_the_longitudinal_shift_in_cm⁻¹": 1463, "highest_vibration_at_Γ_with_the_longitudinal_shift_in_cm⁻¹": 1483}, "notes_on_the_results": {"notes": ["Electronic permittivity ε∞, with the ions held: 2.49. Well below the gap and above the vibrations, the mean gives a refractive index of 1.579.", "Born charges in e, as means over directions: Sr +2.48 (principal values +2.09, +2.68 and +2.68), N +1.95 (principal values +0.23, +2.81 and +2.81), O −1.06 (principal values −1.86, −0.99 and −0.34).", "Static permittivity, with the ions free and the cell held: 5.51. Of the 3.01 that the ions add to the mean, 1.32 comes from the vibration at 167 cm⁻¹ (kinetic energy 51% O, 37% Sr and 12% N), 0.78 from that at 115 cm⁻¹ (56% O, 32% Sr and 12% N) and 0.35 from that at 118 cm⁻¹ (56% O and 43% Sr). The lowest vibration that adds 0.1 or more is at 64 cm⁻¹ (51% O and 39% Sr), and adds 0.11. The polar vibrations' mean frequency, weighted by what each adds and taken over inverse squares, is 134 cm⁻¹.", "Optical vibrations at Γ, without the longitudinal shift, run from 64 to 1463 cm⁻¹, and number 105. The lowest one's kinetic energy is 51% O and 39% Sr, and the highest one's 71% N and 29% O. With the field that a long polar wave brings, the highest frequency in any direction is 1483 cm⁻¹."]}, "run_times": {"this_calculation": ["Our DFT code, r²SCAN+D4 finite-difference Γ-point phonons with their ground state (36 atoms, 3×3×3 k-mesh): 2.0 min on 16 vCPUs (AMD EPYC).", "Our DFT code, r²SCAN DFPT permittivity and Born charges with their ground state (36 atoms, 3×3×3 k-mesh): 39 s on 16 vCPUs (AMD EPYC).", "Together these used 42 vCPU-minutes."]}}